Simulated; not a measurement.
{"material": "Ta₅Si₃ on c-BN(110)", "family": "contacts to nitride semiconductors", "design": {"semiconductor": "c-BN", "face": "(110)", "contact": "Ta5Si3"}, "name": "Ta₅Si₃ on c-BN(110)", "semiconductor": "c-BN", "semiconductor_face": "(110)", "contact": "Ta5Si3", "contact_structure": "relaxed from COD 1528331", "contact_space_group": "I4/mcm", "spin": "none, so any magnetic order is left out", "terminating_element": null, "segregated_element": null, "method": "Periodic cells of alternating semiconductor and contact, each with two interfaces and its own orientation of the contact, which takes the strain. The learned potential PET-MAD chose each cell's endings and arrangement. Our DFT code then relaxed all but the semiconductor's middle in r²SCAN (PAW, 480 eV). A barrier joins r²SCAN's Fermi level to the bulk's HSE06 band edges through the electrostatic potential in that middle, with spin–orbit coupling in the valence edge. It and the interface energy are means of the cell's two interfaces. The interface energy is against the bulk semiconductor and the strained contact, whose strain energy is the learned potential's, at the chemical potentials given, which are in the middle of any range that is left free, and against the pure element for any added atoms. That with no reservoir has each cell at the potentials that favour it least, of those that the two crystals allow. A relaxation has settled once its forces are under 0.12 eV/Å and the next step promises under 0.03 eV, or once they are under 0.35 eV/Å and two steps have gained under 0.03 eV.", "check_against_measurements": {"summary": "This method failed its comparison with measurements on such contacts. Against published electron barriers of 13 contacts on GaN and AlN, it was 1.16 eV off (root mean square), though studies of n-type and p-type layers differ by more than that among themselves. Within one study, the difference between two contacts was 1.00 eV off, which is worse than the 0.42 eV of predicting none. AlGaN₂, BN, most compounds and interface energies are unchecked. That comparison came before the search was made to favour stoichiometric faces, and a rerun of most of its cases was still worse than predicting none. The calculated gaps of GaN and AlN are 3.15 and 5.61 eV, against a measured 3.43 (Liu et al., MRS Proceedings) and 6.02 (Physical Review B 82, 075208, 2010). So these values are this method's, and aren't known to be a real contact's.", "properties": {}}, "notes": ["with one cell, the barrier is that of the arrangement found, and another search could give a different one", "every interface is clean and at 0 K; the search lets the outer 3 to 4 Å of each crystal mix, which for a reactive metal can take up most or all of the contact, as that may be only 11 Å thick", "the search is short and can miss the lowest arrangement, and the barriers have no image lowering or band bending", "the k-mesh is shifted to leave out the zone's centre, so states at a band's very edge aren't sampled; a negative barrier means that the Fermi level lies in the band, and its size is rough", "VASP supplied the band edges' small steps from the k-mesh to the true extrema, and the spin–orbit shift", "in choosing the cells, any more or less N than a stoichiometric face has was priced at whichever end of the semiconductor's range of chemical potentials favours it least"], "caution": "Some of these results are doubtful; see the notes after them.", "electron_barrier_eV": 3.0, "hole_barrier_eV": 2.78, "hse06_band_gap_eV": 5.78, "interface_energy_J_per_m2": 4.03, "interface_energy_with_no_reservoir_J_per_m2": 4.24, "values_are": "means over the cells", "cells_without_a_result": 0, "barrier_standard_error_eV": 0.27, "barrier_standard_error_is": "from the 0.27 eV by which such a contact's cells usually scatter", "chemical_potentials_against_the_elements_eV": {"B": -1.32, "N": -1.32, "Ta": -0.53, "Si": -0.89}, "cells": [{"contact_face": "(110)", "contact_strains_percent": [5.5, -4.1], "area_angstrom2": 55.4, "formula": "B96N96Si20Ta36", "electron_barrier_eV": 3.0, "hole_barrier_eV": 2.78, "interface_energy_J_per_m2": 4.03, "k_mesh": [4, 4, 1], "largest_force_eV_per_angstrom": 0.271, "relaxation_settled": false, "thickest_mixed_layer_angstrom": 0.0, "contact_atoms": 56, "contact_atoms_over_3.6_angstrom_from_the_semiconductors": 42, "structure_from_the_learned_potential": {"lattice_angstrom": [[2.555, 7.227, 0.0], [-7.665, 0.0, 0.0], [-1.285, -1.791, 37.3]], "species": ["Ta", "Ta", "Ta", "Ta", "Si", "Si", "Si", "Ta", "Ta", "Si", "Si", "Ta", "Ta", "Ta", "Ta", "N", "N", "N", "N", "B", "N", "B", "B", "B", "N", "B", "B", "N", "N", "B", "B", "N", "N", "B", "B", "B", "B", "N", "N", "N", "N", "N", "B", "N", "B", "N", "B", "B", "B", "N", "B", "B", "B", "B", "N", "N", "B", "B", "N", "B", "N", "N", "N", "N", "B", "B", "N", "N", "N", "B", "B", "N", "B", "N", "B", "N", "N", "N", "N", "N", "N", "B", "B", "B", "B", "B", "B", "N", "N", "N", "N", "N", "N", "B", "B", "B", "B", "B", "B", "N", "N", "N", "N", "N", "N", "B", "B", "B", "B", "B", "B", "N", "N", "N", "N", "N", "N", "B", "B", "B", "B", "B", "B", "N", "N", "N", "N", "N", "N", "B", "B", "B", "B", "B", "B", "N", "N", "N", "N", "N", "N", "B", "B", "B", "B", "B", "B", "B", "N", "N", "B", "B", "N", "N", "B", "N", "B", "B", "N", "N", "B", "N", "N", "B", "B", "N", "B", "N", "N", "B", "B", "B", "B", "N", "B", "N", "B", "N", "B", "B", "N", "N", "N", "N", "B", "N", "B", "B", "B", "N", "B", "N", "B", "N", "N", "B", "B", "N", "B", "B", "B", "N", "B", "N", "N", "N", "N", "Ta", "Ta", "Ta", "Ta", "Si", "Si", "Ta", "Ta", "Si", "Si", "Si", "Ta", "Ta", "Ta", "Ta", "Si", "Ta", "Ta", "Ta", "Si", "Ta", "Si", "Ta", "Ta", "Si", "Ta", "Ta", "Ta", "Ta", "Si", "Si", "Si", "Ta", "Ta", "Ta", "Si", "Ta", "Si", "Ta", "Ta", "Si"], "cartesian_positions_angstrom": [[-4.366, 3.492, -14.118], [-2.651, 1.1, -14.089], [-3.225, 6.097, -14.086], [0.196, 1.284, -14.066], [-0.636, 5.797, -14.002], [0.727, 3.816, -13.997], [-5.08, 1.163, -12.925], [1.57, 5.85, -12.659], [-1.472, 3.788, -12.647], [-3.823, 4.781, -11.831], [-1.237, 1.137, -11.788], [-1.113, 6.653, -11.546], [-6.402, 2.942, -11.552], [-3.517, 2.36, -11.388], [-6.573, -0.008, -11.237], [-5.094, 2.626, -9.6], [-0.025, 6.276, -9.593], [-2.545, 6.326, -9.594], [0.025, 2.691, -9.572], [1.282, 5.542, -9.51], [-5.085, 6.311, -9.54], [-1.266, 1.902, -9.51], [-6.407, 1.788, -9.514], [-3.828, 5.486, -9.501], [-2.574, 2.622, -9.481], [-1.278, 5.504, -9.431], [-3.831, 1.812, -9.328], [1.288, 4.506, -8.353], [-3.821, 4.491, -8.345], [-5.104, 3.603, -8.35], [0.019, 3.608, -8.342], [-1.288, 4.481, -8.33], [-1.271, 0.869, -8.336], [-2.561, 3.592, -8.299], [-2.553, -0.017, -8.293], [-5.114, -0.016, -8.26], [0.005, -0.017, -8.275], [-6.384, 0.865, -8.266], [-3.842, 0.841, -8.23], [-0.0, 2.711, -7.034], [0.01, 6.299, -7.026], [-5.105, 2.708, -7.034], [1.289, 5.407, -7.008], [-2.564, 6.295, -7.014], [-1.272, 1.802, -7.014], [-2.553, 2.699, -7.004], [-6.387, 1.811, -7.005], [-1.277, 5.403, -7.0], [-3.839, 5.404, -7.001], [-5.11, 6.311, -7.011], [-3.829, 1.796, -6.967], [0.004, 3.61, -5.742], [-2.546, -0.0, -5.737], [-5.103, 3.611, -5.74], [1.284, 4.508, -5.752], [-1.271, 4.517, -5.743], [-5.11, -0.005, -5.724], [0.002, -0.004, -5.731], [-1.271, 0.902, -5.756], [-2.55, 3.617, -5.735], [-3.832, 4.514, -5.748], [-6.387, 0.901, -5.751], [-3.832, 0.9, -5.724], [0.007, 2.705, -4.47], [-1.271, 5.42, -4.46], [1.28, 5.417, -4.466], [0.006, 6.32, -4.473], [-2.552, 6.315, -4.464], [-5.112, 2.708, -4.47], [-1.269, 1.807, -4.469], [-6.383, 1.803, -4.468], [-5.112, 6.32, -4.466], [-3.833, 5.422, -4.464], [-2.547, 2.71, -4.47], [-3.829, 1.813, -4.455], [-1.278, 4.517, -3.194], [-3.832, 0.903, -3.194], [1.278, 4.517, -3.194], [-1.278, 0.903, -3.194], [-3.832, 4.517, -3.194], [-6.387, 0.903, -3.194], [-2.555, 0.0, -3.194], [-2.555, 3.613, -3.194], [-7.665, 0.0, -3.194], [0.0, 3.613, -3.194], [-5.11, 0.0, -3.194], [-5.11, 3.613, -3.194], [0.0, 6.323, -1.916], [-2.555, 2.71, -1.916], [-5.11, 6.323, -1.916], [0.0, 2.71, -1.916], [-2.555, 6.323, -1.916], [-5.11, 2.71, -1.916], [-1.278, 1.807, -1.916], [-1.278, 5.42, -1.916], [-6.387, 1.807, -1.916], [1.278, 5.42, -1.916], [-3.832, 1.807, -1.916], [-3.832, 5.42, -1.916], [-1.278, 0.903, -0.639], [-1.278, 4.517, -0.639], [-6.387, 0.903, -0.639], [1.278, 4.517, -0.639], [-3.832, 0.903, -0.639], [-3.832, 4.517, -0.639], [0.0, 3.613, -0.639], [0.0, 7.227, -0.639], [-5.11, 3.613, -0.639], [-5.11, 7.227, -0.639], [-2.555, 3.613, -0.639], [-2.555, 7.227, -0.639], [0.0, 2.71, 0.639], [0.0, 6.323, 0.639], [-5.11, 2.71, 0.639], [-5.11, 6.323, 0.639], [-2.555, 2.71, 0.639], [-2.555, 6.323, 0.639], [1.278, 5.42, 0.639], [-1.278, 1.807, 0.639], [-3.832, 5.42, 0.639], [-6.387, 1.807, 0.639], [-1.278, 5.42, 0.639], [-3.832, 1.807, 0.639], [1.278, 4.517, 1.916], [-1.278, 0.903, 1.916], [-3.832, 4.517, 1.916], [-6.387, 0.903, 1.916], [-1.278, 4.517, 1.916], [-3.832, 0.903, 1.916], [-7.665, 0.0, 1.916], [0.0, 3.613, 1.916], [-5.11, 0.0, 1.916], [-5.11, 3.613, 1.916], [-2.555, 0.0, 1.916], [-2.555, 3.613, 1.916], [-5.11, 6.323, 3.194], [0.0, 2.71, 3.194], [-2.555, 6.323, 3.194], [-5.11, 2.71, 3.194], [0.0, 6.323, 3.194], [-2.555, 2.71, 3.194], [-6.387, 1.807, 3.194], [1.278, 5.42, 3.194], [-3.832, 1.807, 3.194], [-3.832, 5.42, 3.194], [-1.278, 1.807, 3.194], [-1.278, 5.42, 3.194], [-5.11, 0.006, 4.457], [-3.833, 4.516, 4.469], [-3.831, 0.903, 4.465], [-5.109, 3.616, 4.466], [0.002, 0.002, 4.462], [-1.277, 4.516, 4.473], [-6.391, 0.901, 4.466], [-2.553, 3.618, 4.461], [1.277, 4.516, 4.471], [0.0, 3.615, 4.467], [-2.551, 0.006, 4.465], [-1.274, 0.901, 4.469], [-2.56, 6.321, 5.725], [-3.837, 5.42, 5.725], [-5.106, 6.328, 5.739], [-2.555, 2.706, 5.742], [-3.832, 1.806, 5.73], [-1.274, 5.424, 5.734], [-5.111, 2.704, 5.749], [1.283, 5.425, 5.734], [0.002, 2.703, 5.752], [0.003, 6.325, 5.751], [-6.386, 1.806, 5.736], [-1.275, 1.807, 5.735], [-5.112, -0.0, 6.961], [-2.556, 3.604, 6.993], [-3.832, 0.898, 7.002], [-0.002, 0.008, 6.994], [1.279, 4.502, 7.007], [-5.112, 3.603, 6.998], [-3.84, 4.495, 7.01], [-2.55, 0.005, 7.009], [0.009, 3.605, 7.008], [-6.388, 0.909, 7.031], [-1.27, 4.495, 7.02], [-1.277, 0.91, 7.025], [-2.562, 6.27, 8.22], [-3.834, 5.413, 8.253], [-5.105, 6.293, 8.258], [1.282, 5.412, 8.264], [-3.843, 1.796, 8.293], [-1.272, 5.41, 8.286], [-2.568, 2.679, 8.316], [-6.387, 1.806, 8.343], [0.008, 6.299, 8.325], [-1.258, 1.817, 8.328], [-5.106, 2.687, 8.335], [0.013, 2.712, 8.353], [-5.109, 0.016, 9.314], [-2.564, 3.712, 9.41], [-3.848, 0.82, 9.467], [-5.106, 3.693, 9.482], [-0.02, -0.008, 9.503], [-2.536, 0.109, 9.497], [1.301, 4.514, 9.526], [0.002, 3.742, 9.524], [-1.246, 0.902, 9.557], [-6.374, 0.828, 9.585], [-1.308, 4.473, 9.58], [-3.826, 4.531, 9.586], [-5.298, 5.424, 11.224], [-4.803, 0.566, 11.374], [-0.021, 1.156, 11.535], [-2.393, 4.872, 11.532], [0.035, 6.572, 11.776], [-5.108, 2.988, 11.82], [0.278, 4.053, 12.636], [-2.754, 1.996, 12.631], [-3.814, 6.6, 12.911], [-0.559, 2.023, 13.983], [-1.921, 4.003, 13.986], [1.466, 6.716, 14.05], [-4.508, 4.305, 14.068], [-1.384, 6.533, 14.071], [-5.651, 1.698, 14.103], [-3.796, 6.619, 15.247], [-2.751, 1.946, 15.569], [0.272, 4.073, 15.569], [-2.511, 4.807, 16.335], [-5.066, 3.016, 16.359], [0.021, 1.204, 16.334], [0.045, 6.626, 16.35], [-4.821, 0.476, 17.117], [-5.318, 5.544, 17.118], [-1.239, 3.01, 17.476], [-0.534, 5.304, 18.64], [-1.945, 0.714, 18.641], [-6.506, 2.912, 18.64], [-3.637, 3.109, 18.641], [-7.021, 0.35, 18.642], [-3.12, 5.671, 18.642], [-1.239, 3.01, 19.809], [-5.318, 5.545, 20.169], [-4.82, 0.476, 20.166], [0.022, 1.204, 20.95], [0.047, 6.627, 20.933], [-2.51, 4.809, 20.948], [-5.068, 3.015, 20.923], [0.272, 4.074, 21.712], [-2.751, 1.947, 21.716], [-3.794, 6.62, 22.039]]}, "structure_relaxed_in_r2scan": {"lattice_angstrom": [[2.555, 7.227, 0.0], [-7.665, 0.0, 0.0], [-1.282, -1.809, 37.364]], "species": ["Ta", "Ta", "Ta", "Ta", "Si", "Si", "Si", "Ta", "Ta", "Si", "Si", "Ta", "Ta", "Ta", "Ta", "N", "N", "N", "N", "B", "N", "B", "B", "B", "N", "B", "B", "N", "N", "B", "B", "N", "N", "B", "B", "B", "B", "N", "N", "N", "N", "N", "B", "N", "B", "N", "B", "B", "B", "N", "B", "B", "B", "B", "N", "N", "B", "B", "N", "B", "N", "N", "N", "N", "B", "B", "N", "N", "N", "B", "B", "N", "B", "N", "B", "N", "N", "N", "N", "N", "N", "B", "B", "B", "B", "B", "B", "N", "N", "N", "N", "N", "N", "B", "B", "B", "B", "B", "B", "N", "N", "N", "N", "N", "N", "B", "B", "B", "B", "B", "B", "N", "N", "N", "N", "N", "N", "B", "B", "B", "B", "B", "B", "N", "N", "N", "N", "N", "N", "B", "B", "B", "B", "B", "B", "N", "N", "N", "N", "N", "N", "B", "B", "B", "B", "B", "B", "B", "N", "N", "B", "B", "N", "N", "B", "N", "B", "B", "N", "N", "B", "N", "N", "B", "B", "N", "B", "N", "N", "B", "B", "B", "B", "N", "B", "N", "B", "N", "B", "B", "N", "N", "N", "N", "B", "N", "B", "B", "B", "N", "B", "N", "B", "N", "N", "B", "B", "N", "B", "B", "B", "N", "B", "N", "N", "N", "N", "Ta", "Ta", "Ta", "Ta", "Si", "Si", "Ta", "Ta", "Si", "Si", "Si", "Ta", "Ta", "Ta", "Ta", "Si", "Ta", "Ta", "Ta", "Si", "Ta", "Si", "Ta", "Ta", "Si", "Ta", "Ta", "Ta", "Ta", "Si", "Si", "Si", "Ta", "Ta", "Ta", "Si", "Ta", "Si", "Ta", "Ta", "Si"], "cartesian_positions_angstrom": [[-4.37, 3.56, -14.131], [-2.654, 1.21, -14.117], [-3.205, 6.207, -14.032], [0.224, 1.392, -14.098], [-0.641, 5.91, -13.957], [0.738, 3.923, -13.986], [-5.088, 1.278, -12.912], [1.575, 5.958, -12.662], [-1.521, 3.782, -12.768], [-3.84, 4.835, -11.793], [-1.198, 1.237, -11.843], [-1.011, 6.879, -11.513], [-6.384, 3.106, -11.535], [-3.484, 2.413, -11.38], [-6.568, 0.071, -11.247], [-5.106, 2.659, -9.56], [-0.039, 6.284, -9.598], [-2.532, 6.335, -9.587], [0.024, 2.733, -9.553], [1.291, 5.506, -9.636], [-5.087, 6.334, -9.55], [-1.269, 1.941, -9.512], [-6.407, 1.832, -9.529], [-3.833, 5.496, -9.567], [-2.578, 2.657, -9.466], [-1.285, 5.564, -9.344], [-3.84, 1.774, -9.381], [1.286, 4.529, -8.358], [-3.83, 4.516, -8.347], [-5.109, 3.628, -8.36], [0.024, 3.634, -8.337], [-1.285, 4.511, -8.312], [-1.275, 0.894, -8.343], [-2.576, 3.623, -8.313], [-2.551, 0.002, -8.304], [-5.115, 0.006, -8.269], [0.0, -0.001, -8.308], [-6.387, 0.88, -8.288], [-3.838, 0.856, -8.232], [0.006, 2.718, -7.024], [0.006, 6.317, -7.021], [-5.109, 2.718, -7.03], [1.286, 5.42, -7.044], [-2.561, 6.314, -7.008], [-1.276, 1.822, -7.033], [-2.557, 2.716, -7.009], [-6.384, 1.814, -7.023], [-1.278, 5.425, -6.998], [-3.842, 5.42, -7.031], [-5.112, 6.323, -7.02], [-3.834, 1.812, -6.99], [0.001, 3.616, -5.75], [-2.549, 0.004, -5.744], [-5.111, 3.615, -5.756], [1.278, 4.516, -5.759], [-1.28, 4.518, -5.743], [-5.116, 0.003, -5.734], [-0.001, -0.003, -5.747], [-1.274, 0.907, -5.758], [-2.556, 3.608, -5.741], [-3.832, 4.514, -5.754], [-6.391, 0.906, -5.742], [-3.834, 0.903, -5.732], [-0.0, 2.712, -4.472], [-1.277, 5.422, -4.465], [1.276, 5.419, -4.475], [0.001, 6.324, -4.471], [-2.558, 6.322, -4.467], [-5.11, 2.713, -4.471], [-1.276, 1.808, -4.472], [-6.387, 1.81, -4.468], [-5.112, 6.322, -4.468], [-3.836, 5.419, -4.472], [-2.555, 2.709, -4.463], [-3.835, 1.806, -4.463], [-1.278, 4.517, -3.194], [-3.832, 0.903, -3.194], [1.278, 4.517, -3.194], [-1.278, 0.903, -3.194], [-3.832, 4.517, -3.194], [-6.387, 0.903, -3.194], [-2.555, 0.0, -3.194], [-2.555, 3.613, -3.194], [-7.665, 0.0, -3.194], [0.0, 3.613, -3.194], [-5.11, 0.0, -3.194], [-5.11, 3.613, -3.194], [0.0, 6.323, -1.916], [-2.555, 2.71, -1.916], [-5.11, 6.323, -1.916], [0.0, 2.71, -1.916], [-2.555, 6.323, -1.916], [-5.11, 2.71, -1.916], [-1.278, 1.807, -1.916], [-1.278, 5.42, -1.916], [-6.387, 1.807, -1.916], [1.278, 5.42, -1.916], [-3.832, 1.807, -1.916], [-3.832, 5.42, -1.916], [-1.278, 0.903, -0.639], [-1.278, 4.517, -0.639], [-6.387, 0.903, -0.639], [1.278, 4.517, -0.639], [-3.832, 0.903, -0.639], [-3.832, 4.517, -0.639], [0.0, 3.613, -0.639], [0.0, 7.227, -0.639], [-5.11, 3.613, -0.639], [-5.11, 7.227, -0.639], [-2.555, 3.613, -0.639], [-2.555, 7.227, -0.639], [0.0, 2.71, 0.639], [0.0, 6.323, 0.639], [-5.11, 2.71, 0.639], [-5.11, 6.323, 0.639], [-2.555, 2.71, 0.639], [-2.555, 6.323, 0.639], [1.278, 5.42, 0.639], [-1.278, 1.807, 0.639], [-3.832, 5.42, 0.639], [-6.387, 1.807, 0.639], [-1.278, 5.42, 0.639], [-3.832, 1.807, 0.639], [1.278, 4.517, 1.916], [-1.278, 0.903, 1.916], [-3.832, 4.517, 1.916], [-6.387, 0.903, 1.916], [-1.278, 4.517, 1.916], [-3.832, 0.903, 1.916], [-7.665, 0.0, 1.916], [0.0, 3.613, 1.916], [-5.11, 0.0, 1.916], [-5.11, 3.613, 1.916], [-2.555, 0.0, 1.916], [-2.555, 3.613, 1.916], [-5.11, 6.323, 3.194], [0.0, 2.71, 3.194], [-2.555, 6.323, 3.194], [-5.11, 2.71, 3.194], [0.0, 6.323, 3.194], [-2.555, 2.71, 3.194], [-6.387, 1.807, 3.194], [1.278, 5.42, 3.194], [-3.832, 1.807, 3.194], [-3.832, 5.42, 3.194], [-1.278, 1.807, 3.194], [-1.278, 5.42, 3.194], [-5.11, -0.001, 4.463], [-3.835, 4.514, 4.466], [-3.833, 0.904, 4.463], [-5.112, 3.608, 4.475], [0.001, 0.001, 4.47], [-1.276, 4.516, 4.47], [-6.386, 0.903, 4.468], [-2.554, 3.613, 4.468], [1.279, 4.514, 4.468], [0.001, 3.613, 4.473], [-2.556, 0.0, 4.473], [-1.278, 0.901, 4.468], [-2.556, 6.32, 5.73], [-3.837, 5.417, 5.736], [-5.112, 6.32, 5.743], [-2.55, 2.707, 5.744], [-3.831, 1.803, 5.741], [-1.273, 5.419, 5.744], [-5.113, 2.7, 5.756], [1.277, 5.413, 5.747], [0.0, 2.707, 5.755], [0.003, 6.322, 5.756], [-6.392, 1.802, 5.755], [-1.272, 1.8, 5.752], [-5.111, 0.002, 6.988], [-2.555, 3.619, 6.996], [-3.837, 0.911, 7.009], [0.004, 0.008, 7.02], [1.276, 4.513, 7.02], [-5.118, 3.611, 7.029], [-3.839, 4.507, 7.015], [-2.557, 0.013, 7.029], [0.008, 3.611, 7.041], [-6.384, 0.909, 7.032], [-1.268, 4.511, 7.024], [-1.275, 0.908, 7.03], [-2.558, 6.277, 8.232], [-3.837, 5.431, 8.271], [-5.113, 6.302, 8.286], [1.276, 5.417, 8.307], [-3.854, 1.817, 8.313], [-1.27, 5.422, 8.306], [-2.564, 2.706, 8.311], [-6.388, 1.823, 8.359], [0.004, 6.315, 8.341], [-1.254, 1.828, 8.34], [-5.108, 2.709, 8.348], [0.007, 2.724, 8.356], [-5.117, -0.032, 9.381], [-2.561, 3.757, 9.344], [-3.857, 0.851, 9.467], [-5.112, 3.689, 9.568], [-0.018, 0.025, 9.529], [-2.549, 0.133, 9.515], [1.3, 4.527, 9.549], [0.014, 3.698, 9.637], [-1.254, 0.923, 9.553], [-6.382, 0.854, 9.561], [-1.316, 4.477, 9.599], [-3.809, 4.528, 9.586], [-5.294, 5.49, 11.245], [-4.766, 0.607, 11.38], [0.009, 1.305, 11.532], [-2.294, 5.072, 11.51], [0.075, 6.653, 11.839], [-5.119, 3.029, 11.792], [0.294, 4.149, 12.659], [-2.8, 1.975, 12.764], [-3.815, 6.698, 12.91], [-0.542, 2.116, 13.984], [-1.922, 4.102, 13.954], [1.498, 6.811, 14.094], [-4.486, 4.399, 14.032], [-1.38, 6.629, 14.114], [-5.651, 1.752, 14.129], [-3.782, 6.695, 15.248], [-2.71, 2.041, 15.603], [0.264, 4.16, 15.582], [-2.493, 4.896, 16.368], [-5.054, 3.109, 16.366], [0.052, 1.293, 16.37], [0.065, 6.711, 16.384], [-4.805, 0.567, 17.175], [-5.294, 5.635, 17.179], [-1.212, 3.101, 17.515], [-0.505, 5.387, 18.681], [-1.934, 0.807, 18.681], [-6.487, 2.992, 18.681], [-3.609, 3.198, 18.681], [-7.004, 0.436, 18.681], [-3.089, 5.759, 18.681], [-1.212, 3.101, 19.847], [-5.295, 5.634, 20.182], [-4.806, 0.567, 20.187], [0.051, 1.292, 20.992], [0.064, 6.71, 20.978], [-2.493, 4.895, 20.994], [-5.054, 3.109, 20.996], [0.263, 4.158, 21.781], [-2.711, 2.04, 21.758], [-3.784, 6.694, 22.114]]}}], "notes_on_the_results": {"notes": ["the relaxation of cell 1 stopped before it had settled, so those values aren't a fully relaxed interface's", "the search could add or remove atoms at the chemical potentials given, as if from a reservoir, and the interface energy includes what that gained; had the two crystals been their only source, with pure elements left over, the same cells would give 4.24 J/m², or less if those elements reacted in turn"]}, "run_times": ["structure search with the learned potential PET-MAD (248 atoms): 905 s on 16 vCPUs (Intel Xeon).", "r²SCAN relaxation in our DFT code (248 atoms): 635 s on 16 vCPUs (Intel Xeon).", "r²SCAN single point in our DFT code (248 atoms): 1,001 s on 16 vCPUs (Intel Xeon)."]}